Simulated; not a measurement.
{"formula": "Ag2ZnSiTe4", "space_group": "I-4", "property": "point defect", "of": {"defect": "P on Si's site"}, "method": {"name": "r²SCAN+rVV10 supercell at one k-point, searched from several starting structures in PBEsol, corrected for its size, and set against HSE06's band edges", "program": "VASP 6.6.1, with our DFT code for the band edges and the permittivity, and pydefect 0.10.1 for the correction", "known_error": "Twenty donors' levels were 0.15 eV from measured ones on average, but the seven deeper than 0.1 eV were 0.4 off and the worst 1.4; formation energies were 0.5 eV off for Schottky and Frenkel pairs, nearly all in halides, and a like calculation of neutral oxygen vacancies was 0.8 eV off."}, "notes": ["Charges from +1 to −1 were calculated, in a supercell of 48 atoms whose images lie 11.6 Å apart. There, at one mean-value k-point, away from Γ, VASP relaxed eight defect structures with PBEsol, and then, with r²SCAN+rVV10, the best at each charge that the defect held. A relaxation stops, often at its first step in the second functional, once it is predicted to gain under 4 meV more in the first or 8 meV in the second, and that gain is counted. One that runs out of steps may have up to 50 meV left. The size correction (after Kumagai and Oba) uses a static permittivity of 11.1 to 11.2 by axis.", "Only the nearest neighbours are listed, so longer bonds may be left out.", "The remaining notes are on the crystal's structure and ground state.", "r²SCAN+rVV10 puts Cu's and Ag's filled d levels too high, so such a compound's gap is typically 0.6 to 1.1 eV too narrow, and can close.", "With spin–orbit coupling a gap in r²SCAN+rVV10 is usually too narrow, so it needn't be nearer the real one than the gap without."], "values": {"host_band_gap_eV": 1.56, "stable_charges": [1, 0, -1], "transition_levels": [{"charges": "+1/0", "above_valence_band_eV": 0.59, "below_conduction_band_eV": 0.96}, {"charges": "0/-1", "above_valence_band_eV": 1.02, "below_conduction_band_eV": 0.53}], "formation_energy_with_fermi_level_at_valence_band_top_eV": {"+1": 0.77, "0": 1.36, "-1": 2.38}, "formation_energy_with_fermi_level_in_mid_gap_eV": 1.36, "growth_for_these_energies": {"favours_the_defect": "most", "chemical_potentials_from_elements_at_0_K_eV": {"P": -0.14, "Si": -0.25}, "in_equilibrium_with": ["elemental Te", "solid ZnTe from the Materials Project", "solid Ag₈SiTe₆ from Alexandria", "solid SiP₂ from the Materials Project"]}, "unpaired_electrons": {"+1": 0, "0": 1, "-1": 0}, "capture_of_a_carrier": {"charge_before": 1, "captures": "electron", "zero_phonon_line_eV": 0.97, "relaxation_energy_eV": 0.16, "mean_phonon_energy_meV": 18, "huang_rhys_factor": 9.1, "classical_barrier_to_nonradiative_capture_eV": 1.0, "emission_peak_if_radiative_eV": 0.8, "emission_width_at_300_K_eV": 0.22}}, "structure": {"cell": {"a": 6.303, "c": 11.82}, "sites": [["Ag", "2a", 0, 0, 0], ["Ag", "2c", 0, 0.5, 0.25], ["Zn", "2b", 0, 0, 0.5], ["Si", "2d", 0, 0.5, 0.75], ["Te", "8g", 0.2242, 0.2593, 0.627]], "relaxed_in": "r²SCAN+rVV10", "starting_structure": "a calculated one, made by putting other elements into a structure from the Materials Project or the Crystallography Open Database and relaxing it with the learned potential PET-OMat"}, "ground_state": {"method": "r²SCAN+rVV10", "program": "our DFT code", "energy_above_hull_meV_per_atom": 0, "magnetic_order": "none"}, "notes_on_the_results": {"notes": ["Aligned by the mean electrostatic potential, HSE06's valence-band top lies 0.28 eV below r²SCAN+rVV10's, and its conduction-band bottom 0.19 eV above r²SCAN+rVV10's, whose gap is 1.08 eV with the supercell's settings. These values leave out spin–orbit coupling, which narrows the ground state's gap by 0.18 eV. Unless it is said below, a deep level stays put while those edges move, so its depth changes by that edge's shift.", "At a charge of +1, it has 4 Te at 2.51 to 2.54 Å, where Si had 4 Te at 2.53 Å. At a charge of 0, with one unpaired electron and 76% of the atoms' spin on four Te and one P, it has 4 Te at 2.60 Å, where Si had 4 Te at 2.53 Å. At a charge of −1, it has 4 Te at 2.66 Å, where Si had 4 Te at 2.53 Å.", "At a charge of +1 the defect can capture an electron from the conduction-band bottom, which frees 0.97 eV. The atoms then move, by 2.5 amu^½ Å in mass-weighted distance, and give 0.16 eV to phonons, so the emission peaks at 0.80 eV. Of that relaxation, 0.03 eV is the correction for the cell's size, mostly for the ions' polarisation beyond it. The motion and its forces are only those within the cell. By the forces that set off that motion, the phonons' mean energy is 18 meV, and so the Huang–Rhys factor is 9.1. That makes the band 0.13 eV wide at half its height in the cold, and 0.22 eV at 300 K. The two states' parabolas cross 1.00 eV up, which is the classical barrier to capture without light. Any error in HSE06's gap passes into these energies. Stiff modes rule the phonons' mean energy, so the Huang–Rhys factor is a lower bound. In our tests in GaN, this method's emission peaks were 0.15 to 0.9 eV too low."]}, "run_times": {"this_property": ["Our DFT code, r²SCAN single point, 2 runs (8 atoms): 7 s (36 k-points) and 16 s (200 k-points) on 4 vCPUs (Intel Xeon).", "Our DFT code, r²SCAN single point with band energies, 3 runs (8 atoms): from 10 s (75 k-points, bands at 4 k-points) to 23 s (36 k-points, bands at 62 k-points) on 4 vCPUs (Intel Xeon), summing to 44 s.", "Our DFT code, HSE06 single point with band energies (8 atoms, 75 k-points, bands at 4 k-points): 75 s on 16 vCPUs (Intel Xeon).", "Our DFT code, r²SCAN DFPT Γ-point phonons, permittivity and Born charges with their ground state (8 atoms, 5×5×5 k-mesh, 6×6×6 k-mesh for the field's response in a reduced basis): 12 min on 16 vCPUs (Intel Xeon).", "pydefect, finite-size charge corrections, 9 runs: 2 s each on 4 vCPUs (Intel Xeon), summing to 18 s.", "Its runs, timed or not, include those on the perfect crystal, and any on an element, but not those behind its hull of competing phases."]}}